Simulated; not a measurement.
{"formula": "MnCo2Ru", "space_group": "P4/mmm", "property": "electric field gradients and quadrupole couplings", "method": {"name": "r²SCAN", "program": "dft", "known_error": "In our tests on 74 crystals, none a known magnet or with a U, 83 quadrupole couplings lay typically 10% from the measured ones, but small ones can be far off, and in four salts with nearly degenerate d orbitals Fe's Mössbauer splittings were mostly 1.6 to 3 times too large."}, "notes": ["The gradients are for atoms at rest. Vzz is the tensor's principal value of largest size. A coupling is the size of eQVzz/h, for the isotope's tabulated quadrupole moment Q (Stone, IAEA, INDC(NDS)-0833, 2021).", "The gradients are those of the magnetic state, whose order, uneven filling of the orbitals or slight distortion can give a site a gradient or an asymmetry that the structure's symmetry forbids. Where it makes a site's atoms differ, the largest is given. An NQR line leaves out the hyperfine field of that order, which would split it.", "The remaining notes are on the crystal's structure and ground state.", "r²SCAN puts the magnetic metals Cr, Fe and Co too low in energy beside many of their compounds, so one that has been made can seem unstable, most of all where that element is among its competing phases.", "r²SCAN can give a metal moments that are too large, or that the real one lacks, and can choose the wrong order."], "caution": "Some of these results are doubtful; see the notes after them.", "values": {"sites": {"Mn": {"Vzz_1e21_V_per_m2": 2.37, "asymmetry": 0.0, "isotope": "55Mn", "quadrupole_coupling_size_MHz": 18.9, "highest_NQR_line_MHz": 5.66}, "Co": {"Vzz_1e21_V_per_m2": 1.21, "asymmetry": 0.77, "Vzz_axis": "at right angles to c", "isotope": "59Co", "quadrupole_coupling_size_MHz": 12.3, "highest_NQR_line_MHz": 2.48}, "Ru": {"Vzz_1e21_V_per_m2": -3.6, "asymmetry": 0.0, "isotope": "101Ru", "quadrupole_coupling_size_MHz": 40.0, "highest_NQR_line_MHz": 12.0}}}, "structure": {"cell": {"a": 3.615, "c": 3.77}, "sites": [["Mn", "1a", 0, 0, 0], ["Co", "2e", 0, 0.5, 0.5], ["Ru", "1c", 0.5, 0.5, 0]], "relaxed_in": "r²SCAN", "starting_structure": "a calculated one from the Alexandria database"}, "ground_state": {"method": "r²SCAN", "program": "dft", "energy_above_hull_meV_per_atom": 145, "magnetic_order": "ferrimagnetic"}, "notes_on_the_results": {"notes": ["By Löwdin's projections, Co's d orbitals hold 7.70 electrons, and dxy + dx²−y² − (dxz + dyz)/2 − dz² is +0.12, with z along the axis of Vzz. These counts move charge from anions to cations, so they compare only between sites with like neighbours, and to about 0.03 electron. A positive imbalance makes Vzz more positive, but uneven p orbitals, which aren't counted, often outweigh it.", "At Mn and Ru, a coarser mesh of k-points may change the gradient by up to a quarter, or by 0.04 × 10²¹ V/m² where it is small.", "The remaining notes are on the crystal's structure and ground state.", "The ground state leaves out spin–orbit coupling, which is strong on Ru, and can change or remove the moments, and with them the order and any gap."]}, "run_times": {"this_property": ["r²SCAN single point with electric field gradients, 2 runs (4 atoms, spin-polarised): 55 s (7,680 k-points) and 1.9 min (20,328 k-points) on 16 vCPUs (Intel Xeon).", "r²SCAN single point (4 atoms, 4,056 k-points, spin-polarised): 2.7 min on 4 vCPUs (Intel Xeon).", "Together these used 56 vCPU-minutes."]}}